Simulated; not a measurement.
{"formula": "CaIrO4", "space_group": "P2_1", "property": "surface energy and work function", "of": {"face": "(1 1 -1)", "terminations": ["half a plane of O, with O at 0.52 Å, O at 0.78 Å, O at 1.26 Å and Ca at 1.45 Å beneath it as cut", "half a plane of O, with O at 0.24 Å, O at 0.71 Å and O at 1.14 Å beneath it as cut"]}, "method": {"name": "r²SCAN on a slab", "program": "dft", "known_error": "In our r²SCAN tests on four faces of Fe and Ni, work functions were 0.25 to 1.0 eV too low, and Fe's mean surface energy matched measurement; other magnets' are untested."}, "notes": ["The slab was started in the crystal's magnetic order, and no other was tried at the face.", "The surface stress is rough: in our test on one face of a metal, it went from 0.8 to 1.9 N/m with the mesh and the thickness.", "The moments are sizes, for each element's outermost atoms, however deep those lie. Each is within a sphere whose radius is about 0.4 of its atom's shortest bond, so a change in that bond at the face changes the value by that alone.", "The cut leaves half of one plane on each side, and a face that ends in a whole plane can have very different values.", "The cut breaks 7.7 Ca–O (2.25 to 2.45 Å) and 4.4 Ir–O (1.95 to 1.97 Å) bonds per nm², for the two new faces together.", "The slab's two sides differ, so its energy and stress are their means, and any pair of numbers is in the order of the terminations.", "The slab is bare and stoichiometric. A learned potential (PET-OMat) chose its cut and starting positions, from which r²SCAN relaxed it, with its middle held. A reconstruction may have been missed, and no other thickness was tried.", "The values leave out spin–orbit coupling.", "The remaining notes are on the crystal's structure and ground state.", "Without a U, r²SCAN can turn an insulating oxide or halide with moments into a metal.", "The magnetic orders were compared without spin–orbit coupling, which is strong on Ir, and can change which is lowest.", "r²SCAN can give a metal moments that are too large, or that the real one lacks, and can choose the wrong order."], "caution": "Some of these results are doubtful; see the notes after them.", "structure": {"cell": {"a": 5.324, "b": 4.898, "c": 5.753, "beta": 101.96}, "sites": [["Ca", "2a", 0.2466, 0, 0.0677], ["Ir", "2a", 0.2475, 0.5602, 0.5005], ["O", "2a", 0.0219, 0.87, 0.382], ["O", "2a", 0.1437, 0.4235, 0.191], ["O", "2a", 0.3536, 0.7079, 0.8014], ["O", "2a", 0.4805, 0.2564, 0.616]], "relaxed_in": "r²SCAN", "starting_structure": "a calculated one from the Alexandria database", "slab": {"atoms": 96, "thickness_A": 12.9, "surface_cell": {"a": 6.98, "b": 13.04, "gamma": 93.0}}}, "values": {"mean_surface_energy_J_per_m2": 0.82, "work_function_eV": [6.18, 5.64], "mean_tensile_surface_stress_averaged_over_directions_N_per_m": 0.9, "outer_atoms_move_out_from_slab_middle_A": [{"O": -0.12}, {"O": -0.13}], "moment_within_spheres_of_topmost_atoms_μB": [{"O": 0.47, "Ir": 0.57}, {"O": 0.12, "Ir": {"least": 0.31, "greatest": 0.64}}], "their_moment_within_spheres_in_the_crystal_μB": [{"O": 0.1, "Ir": 0.82}, {"O": 0.1, "Ir": 0.82}]}, "ground_state": {"method": "r²SCAN", "program": "dft", "energy_above_hull_meV_per_atom": 55, "magnetic_order": "antiferromagnetic"}, "notes_on_the_results": {"notes": ["Relaxing moves Ca atoms by up to 1.4 Å, so the values are of a face that has rearranged, and may no longer end as it was cut.", "Another cut of this face gives 0.78 J/m², as the mean of its two sides.", "The remaining notes are on the crystal's structure and ground state.", "The crystal's relaxation began in space group P2_1/c with 12 atoms in the primitive cell, and didn't keep that symmetry.", "The pattern of the opposed spins is in doubt, since the order that was lowest in rougher runs seems to lack a change of structure by which the ground state gained.", "Spin–orbit coupling takes the ground state's density of states at the Fermi level from 0.14 to 0.09 per eV per atom."]}, "run_times": {"this_property": ["The learned potential PET-OMat, first guess at the structure, which DFT may not use (24 atoms): 15 s on 4 vCPUs (AMD EPYC).", "The learned potential PET-OMat, screening and relaxations of candidate slabs, 4 runs: from 2.5 min (at most 96 atoms, 1 face) to 8.8 min (at most 96 atoms, 10 faces) on 16 vCPUs (AMD EPYC), summing to 24 min.", "r²SCAN relaxation in a fixed cell, 4 runs (spin-polarised, cell with vacuum): from 2.8 min (48 atoms, 32 k-points, 5 steps) to 22 min (72 atoms, 32 k-points, 16 steps) on 16 vCPUs (AMD EPYC), summing to 47 min.", "r²SCAN single point, 7 runs (spin-polarised): from 3.1 min (24 atoms, 780 k-points) to 11 min (96 atoms, 40 k-points, cell with vacuum) on 16 vCPUs (AMD EPYC), summing to 44 min.", "r²SCAN single point with band energies (72 atoms, 60 k-points, bands at 22 k-points, spin-polarised, cell with vacuum): 7.7 min on 16 vCPUs (AMD EPYC).", "Together these used 32 vCPU-hours.", "These runs were for 4 cuts of its faces together."]}}